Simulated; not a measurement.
{"formula": "Fe2Rh3Cu", "space_group": "P-3m1", "property": "magnetocrystalline anisotropy and orbital moments", "method": {"name": "r²SCAN with spin–orbit coupling, in the projected form, by second variation, summed by tetrahedra", "program": "dft", "known_error": "On 20 ferromagnetic metals in our tests, given their measured structures and orders, it had the measured easy direction for 16 and the anisotropy constant within a factor of two for 10, but another order can reverse its sign. r²SCAN has no unique form for spins that can tilt. On 60 random magnets with small cells, in the DFT code but with smearing, older PAW data and coarser k-meshes, the spin–orbit part in its multicollinear form, which we trust less, differed from the projected form's by a median of 21%, and had the other sign for 6. In the projected form, second variation came within 10% of self-consistent runs for 56 of the 58 of those that had both."}, "notes": ["The anisotropy is for 0 K, and includes the dipolar energy. We haven't tested the orbital moments against measurements.", "An element's sites are numbered as they come in the structure.", "The remaining notes are on the crystal's structure and ground state.", "r²SCAN puts the magnetic metals Cr, Fe and Co too low in energy beside many of their compounds, so one that has been made can seem unstable, most of all where that element is among its competing phases.", "r²SCAN can give a metal moments that are too large, or that the real one lacks, and can choose the wrong order."], "caution": "Some of these results are doubtful; see the notes after them.", "structure": {"cell": {"a": 4.207, "c": 10.305}, "sites": [["Fe", "1a", 0, 0, 0], ["Fe", "1b", 0, 0, 0.5], ["Fe", "2d", "1/3", "2/3", 0.1748], ["Rh", "2c", 0, 0, 0.2467], ["Rh", "2d", "1/3", "2/3", 0.4186], ["Rh", "2d", "1/3", "2/3", 0.9201], ["Cu", "2d", "1/3", "2/3", 0.668]], "relaxed_in": "r²SCAN", "starting_structure": "a guess, made by putting other elements into another crystal's structure, and relaxing or resizing it with learned potentials"}, "values": {"anisotropy_constant_MJ_per_m3": -0.072, "anisotropy_energy_meV_per_magnetic_atom": -0.018, "easy_plane_at_right_angles_to": "c", "direction_is_clear_of_the_k_point_error": true, "field_that_turns_it_out_of_the_plane_T": 0.13, "spin_magnetisation_T": 1.39, "orbital_moments_μB": {"spins along c": {"Fe1": 0.056, "Fe2": 0.058, "Fe3": 0.057, "Rh1": 0.052, "Rh2": 0.067, "Rh3": 0.065}, "spins along a": {"Fe1": 0.058, "Fe2": 0.054, "Fe3": 0.06, "Rh1": 0.064, "Rh2": 0.061, "Rh3": 0.061}}}, "ground_state": {"method": "r²SCAN", "program": "dft", "energy_above_hull_meV_per_atom": 17, "magnetic_order": "ferromagnetic"}, "notes_on_the_results": {"notes": ["Spin–orbit coupling is added to the collinear state by second variation. In r²SCAN the spin moments within atomic spheres are Fe1 3.45, Fe2 3.39, Fe3 3.38, Rh1 0.95, Rh2 0.85, Rh3 1.02, Cu 0.09 μB. The magnetic atoms are taken to be those of Fe1, Fe2 and Fe3.", "The spins lie in the plane at right angles to c. Along c they cost 0.0177 meV per magnetic atom more, so K = −0.072 MJ/m³, to within about 0.029 from the k-points and how they are summed.", "In meV per magnetic atom, the energy along a less that along c is made of +0.0010 from spin–orbit coupling in second variation with smearing, −0.0094 from removing the smearing and −0.0094 from the dipolar fields between the atoms (without a sample's shape). Half the change in each element's spin–orbit energy is Fe −0.0217, Rh +0.0203, Cu +0.0059. That splits what two elements cause together equally between them, and would add up to the first part if second order were exact. The shares leave out what removing the smearing adds, so they are at best a rough guide to which element causes the anisotropy.", "Orbital moments are means over a site's atoms, projected on orthogonalised (Löwdin) atomic orbitals, in second variation, and positive where parallel to the atom's spin.", "As a magnet it has no easy axis, and so no magnetic hardness.", "The elements' parts nearly cancel, so second variation may be far off a self-consistent result.", "The dipolar part is summed over the spin density of the run without spin–orbit coupling. It leaves out each atom's field on itself, taking an atom to be all the points that lie nearest to it.", "In its projected form, r²SCAN sees the spin density only along the direction that is being tested, so a tilt of the spins away from that direction has no exchange field.", "By the DFT code's own check, second variation's spin–orbit part may be off even in sign, through terms of higher order in the coupling or too coarse a k-mesh.", "The finest k-mesh has 1,944 points. The directions' energies are summed on it by tetrahedra, which have no smearing but converge more slowly with the k-mesh. The density, the spin and orbital moments and the elements' shares have a Gaussian smearing of 0.1 eV. The PAW data and the cutoff, of 561 eV, are the defaults of the DFT code.", "The remaining notes are on the crystal's structure and ground state.", "The ground state leaves out spin–orbit coupling, which is strong on Rh, and can change or remove the moments, and with them the order and any gap."]}, "run_times": {"this_property": ["r²SCAN single point (12 atoms, 243 k-points, spin-polarised): 50 s on 4 vCPUs (Intel Xeon).", "NumPy and SciPy, dipolar sum over the spin density: 12 s on 4 vCPUs (Intel Xeon).", "r²SCAN single point with force-theorem magnetic anisotropy, continued from the converged state (12 atoms, 243 k-points, 1,944-point k-mesh for the non-self-consistent bands, spin-polarised): 9.4 min on 4 vCPUs (Intel Xeon).", "Together these used 42 vCPU-minutes."]}}